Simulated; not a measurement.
{"material": "amorphous SiO₂/largely crystalline HfO₂ with an oxide layer of V, at 10.9×10¹⁴ cations/cm²", "family": "thinner and thicker dipole layers between amorphous silica and largely crystalline hafnia", "design": {"dopant": "V", "codopant": null, "share": 50, "cations": 12}, "added_cations_1e14_per_cm2": {"V": 10.88}, "method": "Learned potentials made this structure. NEP89 quenched the two films, and PET-MAD relaxed them, and then, with every mass set to 25 u, melted the middle of the stack at 5000 K, held it at 3200 K for 4.5 ps, cooled it to 1400 K in 9 ps and then to 100 K, and relaxed it. r²SCAN at 500 eV (PAW, Γ point, dipole correction) then relaxed it for up to 12 steps, towards 0.12 eV/Å. Atoms tagged 0 stayed where the potentials put them, and those tagged 2 moved as one body. The undoped stacks' and crystalline oxides' values were calculated beforehand in the DFT code, with the same PAW files. A threshold shift is the vacuum step of a blank, which is the same stack with a layer of HfO₂, less this stack's. Each film's order is measured by the strongest Bragg peak of its outermost 12 cations, which is 1 in a perfect crystal. With only that many atoms, even a glass has a sizeable peak by chance. They are mostly atoms that are held during the melt, so either film can be less ordered nearer the layer. A cell counts only if a chain of bonds to oxygen joins the silica to the hafnia. By our own rule, a bond is within 1.25 times the sum of two covalent radii, or 3.1 Å for Ag, Cd, Hg, Tl, Pb, Bi and Po. This test wasn't applied to the blank's cells, or to those of the check against measurements. The blank's layer has as many cations as this one. What HSE06 adds to the blank is taken from a blank with eight.", "check_against_measurements": "At this dose the method failed its check. With La, Al and Y, mean shifts from the blank were 0.37 V off, where predicting no shift gives 0.29, though the three came out in the measured order. From the stack with no layer, which wasn't the check's zero, they were 0.20 V off. The measured values were interpolated or scaled from other doses, and the other elements and quantities are unchecked at this one. No measured shift was compared for V.", "limits": "There is no silicon channel, gate metal or fixed charge, and the layer was put at the interface by hand. The potentials have no explicit long-range electrostatics. PET-MAD's energies favour large dipoles more than r²SCAN's do, so it probably exaggerates differences between layers. The slab's free faces can set its gap. The melt's height is fixed by an assumed volume for each oxide, which the added thickness mostly repeats.", "zero_of_the_shifts": "The blank only adds HfO₂ to HfO₂, which should shift nothing, yet its vacuum step lies 0.41 ± 0.05 V from that of the stack with no layer, for an unknown cause. So the zero of these shifts is unsure by about that much, and those from the blank were mostly more negative than the measured ones.", "threshold_shift_of_all_cells_V": {"mean": -0.652, "standard_error": 0.079, "cells": 111, "mean_from_the_stack_with_no_layer": -0.259}, "r2SCAN": {"vacuum_step_hafnia_less_silica_eV": -0.469, "slab_gap_eV": 1.409, "highest_filled_state_shares": {"O": 0.96, "Si": 0.0, "Hf": 0.04, "V": 0.0}, "lowest_empty_state_shares": {"O": 0.26, "Si": 0.0, "Hf": 0.01, "V": 0.73}, "threshold_shift_V": -1.324, "largest_force_left_eV_per_angstrom": 0.107, "dopants": {"V": {"effective_coordination_number": 3.79, "oxygen_bond_angstrom": 1.711, "share_of_its_oxygens_on_Si": 0.05, "share_of_its_oxygens_on_Hf": 0.51}}, "strongest_Bragg_peak_of_the_outermost": {"Hf": 1.0, "Si": 0.57}, "fewest_bonds_to_cut_to_part_the_films": 2, "Si_O_Si_bridges": 47, "oxygens_on_one_Si": 2, "O_O_bonds": 0}, "structure_from_the_learned_potentials": {"cell_angstrom": [10.5, 10.5, 32.0], "elements": "O O O O O O Si Si Si O O O Si O Si Si Si Si O O O O O Si O O O Si O O Si O O O Si O O O Si O O Si O O O O O Si Si O Si O O O O O Si O O Si O Si O Si Si Si O O Si O O O O Hf Hf O Hf Hf O O Hf O O O Hf O O O O O O O Hf O Hf O O O O O Hf Hf O O O Hf Hf Hf O Hf O Hf O O O Hf O Hf O O O O O Hf O O O O O Hf O O Hf O Hf O O O Hf O O Hf Hf O O V O V V V O O O V O V O O O O O O V O O V V V O V O O O O O O O O O O O O O O V O", "tags": "110011000000110100011000011101011011011011000001000010111000010101010111122221121222212121222121212221222112111121121212212111122212111111112212111111111111111111111111111111111111111111", "positions_angstrom": [[0.87, 5.261, 12.173], [3.095, 5.448, 10.733], [2.245, 6.961, 6.089], [9.739, 0.756, 5.303], [0.622, 1.104, 11.178], [7.29, 10.191, 10.114], [4.377, 3.445, 6.871], [8.325, 4.834, 6.651], [2.793, 5.748, 7.018], [3.972, 4.904, 6.239], [1.731, 2.239, 8.941], [9.006, 8.667, 5.631], [4.902, 0.204, 12.207], [3.998, 9.446, 12.704], [6.05, 4.673, 8.879], [7.772, 0.298, 11.555], [5.438, 9.182, 6.707], [8.047, 7.608, 6.428], [8.058, 1.578, 7.074], [2.505, 2.746, 11.341], [3.548, 7.96, 10.578], [2.16, 9.079, 7.84], [0.265, 2.458, 6.879], [9.608, 6.411, 8.662], [4.755, 3.789, 8.431], [6.962, 3.944, 10.026], [2.748, 6.998, 12.847], [0.258, 10.052, 11.368], [3.973, 8.956, 6.032], [8.78, 4.352, 12.002], [6.451, 1.424, 6.951], [7.895, 1.925, 11.48], [9.648, 5.254, 16.609], [10.213, 9.863, 7.51], [10.113, 4.838, 11.221], [0.12, 3.567, 10.365], [1.187, 9.284, 5.432], [5.461, 6.036, 9.612], [3.138, 2.72, 12.809], [9.506, 5.06, 7.764], [9.618, 6.025, 10.228], [2.499, 5.5, 12.241], [5.422, 9.258, 8.35], [1.712, 4.614, 7.49], [3.032, 2.526, 6.757], [6.487, 8.022, 6.301], [5.645, 2.652, 6.239], [3.902, 6.529, 9.828], [9.346, 2.083, 6.213], [3.34, 6.514, 8.33], [2.411, 8.58, 6.304], [6.914, 4.845, 7.498], [6.496, 0.025, 12.568], [8.411, 7.38, 8.037], [0.284, 9.401, 9.918], [5.961, 10.339, 15.601], [1.223, 2.396, 10.447], [0.404, 7.352, 8.433], [8.251, 6.157, 5.714], [1.647, 2.975, 7.512], [6.047, 0.08, 6.148], [2.912, 8.422, 12.046], [5.942, 1.275, 8.484], [7.476, 3.499, 11.508], [10.173, 9.781, 5.889], [5.845, 10.441, 9.39], [8.738, 3.546, 5.73], [4.777, 0.229, 10.577], [0.667, 8.96, 8.454], [3.348, 4.34, 13.074], [1.453, 9.207, 12.118], [4.331, 1.62, 12.819], [5.713, 8.175, 21.02], [1.956, 4.445, 25.165], [8.953, 4.439, 25.171], [0.204, 0.303, 24.873], [0.209, 7.028, 26.266], [7.249, 7.951, 22.588], [10.353, 0.936, 22.163], [7.207, 5.554, 24.886], [8.55, 0.429, 21.418], [7.207, 0.305, 24.88], [5.458, 5.884, 26.697], [0.188, 3.025, 24.682], [3.705, 1.775, 26.266], [2.273, 8.772, 17.6], [1.954, 0.635, 26.683], [7.528, 7.179, 16.069], [5.453, 3.073, 26.65], [2.144, 9.552, 23.039], [1.964, 8.328, 26.629], [3.723, 8.277, 24.678], [0.2, 1.776, 26.265], [8.847, 6.784, 22.576], [3.714, 7.03, 26.265], [7.014, 4.609, 20.754], [8.96, 8.326, 26.643], [5.146, 6.867, 22.939], [1.96, 5.888, 26.689], [1.948, 3.075, 26.632], [5.459, 9.69, 25.162], [0.382, 6.316, 22.475], [8.956, 0.63, 26.691], [3.709, 0.305, 24.871], [5.464, 8.326, 26.641], [3.861, 5.371, 22.421], [1.857, 0.465, 21.699], [5.459, 4.439, 25.174], [2.073, 2.159, 22.575], [0.29, 3.033, 22.421], [1.728, 4.686, 23.025], [7.189, 3.355, 22.522], [5.451, 0.63, 26.689], [4.274, 5.285, 20.513], [0.271, 7.648, 20.9], [7.203, 1.776, 26.273], [10.155, 8.534, 18.313], [8.955, 9.689, 25.164], [10.496, 4.795, 21.153], [8.962, 5.883, 26.695], [3.713, 3.026, 24.685], [8.78, 2.657, 21.079], [3.711, 5.552, 24.881], [8.604, 3.53, 16.736], [8.284, 7.591, 13.501], [9.472, 0.595, 19.504], [4.983, 5.335, 17.081], [8.947, 3.073, 26.649], [7.201, 3.023, 24.688], [1.957, 9.694, 25.158], [8.483, 9.548, 22.89], [0.206, 5.551, 24.88], [3.918, 8.481, 22.505], [7.066, 1.348, 22.496], [8.847, 4.33, 19.919], [8.978, 4.064, 23.145], [3.888, 10.304, 21.301], [5.559, 9.699, 23.07], [6.196, 8.928, 19.289], [5.479, 4.271, 23.079], [0.203, 8.276, 24.68], [7.212, 7.03, 26.272], [5.681, 5.053, 19.176], [7.213, 8.274, 24.683], [2.504, 6.966, 22.274], [0.52, 6.074, 16.057], [5.035, 3.276, 15.315], [6.11, 4.266, 14.336], [9.543, 7.829, 19.779], [7.527, 10.488, 16.333], [7.502, 4.253, 18.232], [4.389, 1.305, 16.961], [1.31, 4.846, 14.944], [4.268, 2.92, 16.935], [7.49, 9.627, 17.75], [5.807, 6.722, 16.549], [1.566, 9.88, 19.932], [1.12, 2.121, 20.18], [6.526, 0.276, 20.302], [9.827, 3.17, 18.439], [8.624, 9.732, 15.215], [7.898, 1.613, 16.646], [4.46, 9.856, 16.495], [0.942, 0.766, 17.674], [9.213, 10.1, 11.948], [5.438, 0.678, 21.634], [1.425, 3.188, 15.346], [0.119, 1.671, 18.935], [7.614, 3.99, 15.027], [8.68, 7.941, 14.982], [4.783, 7.966, 16.197], [8.204, 8.786, 20.439], [2.066, 2.289, 13.986], [8.952, 6.332, 19.381], [4.945, 2.191, 21.459], [6.16, 7.011, 18.397], [2.5, 3.172, 16.722], [5.764, 5.847, 14.685], [4.805, 3.311, 18.487], [10.392, 7.532, 15.255], [1.496, 6.308, 17.27], [10.391, 2.725, 15.74], [6.308, 3.826, 12.618], [3.173, 10.052, 15.604], [1.133, 9.576, 18.332], [4.654, 9.591, 18.257]]}, "structure_after_r2SCAN": {"cell_angstrom": [10.5, 10.5, 32.0], "elements": "O O O O O O Si Si Si O O O Si O Si Si Si Si O O O O O Si O O O Si O O Si O O O Si O O O Si O O Si O O O O O Si Si O Si O O O O O Si O O Si O Si O Si Si Si O O Si O O O O Hf Hf O Hf Hf O O Hf O O O Hf O O O O O O O Hf O Hf O O O O O Hf Hf O O O Hf Hf Hf O Hf O Hf O O O Hf O Hf O O O O O Hf O O O O O Hf O O Hf O Hf O O O Hf O O Hf Hf O O V O V V V O O O V O V O O O O O O V O O V V V O V O O O O O O O O O O O O O O V O", "tags": "110011000000110100011000011101011011011011000001000010111000010101010111122221121222212121222121212221222112111121121212212111122212111111112212111111111111111111111111111111111111111111", "positions_angstrom": [[0.892, 5.286, 12.197], [3.102, 5.454, 10.733], [2.245, 6.961, 6.089], [9.739, 0.756, 5.303], [0.651, 1.115, 11.193], [7.311, 10.173, 10.089], [4.377, 3.445, 6.871], [8.325, 4.834, 6.651], [2.793, 5.748, 7.018], [3.972, 4.904, 6.239], [1.731, 2.239, 8.941], [9.006, 8.667, 5.631], [4.947, 0.201, 12.205], [4.045, 9.442, 12.707], [6.05, 4.673, 8.879], [7.811, 0.287, 11.52], [5.438, 9.182, 6.707], [8.047, 7.608, 6.428], [8.058, 1.578, 7.074], [2.573, 2.728, 11.31], [3.58, 7.959, 10.578], [2.16, 9.079, 7.84], [0.265, 2.458, 6.879], [9.608, 6.411, 8.662], [4.755, 3.789, 8.431], [6.977, 3.945, 10.015], [2.792, 7.002, 12.851], [0.295, 10.059, 11.37], [3.973, 8.956, 6.032], [8.81, 4.338, 11.985], [6.451, 1.424, 6.951], [7.952, 1.909, 11.411], [9.767, 5.122, 16.673], [10.213, 9.863, 7.51], [10.147, 4.854, 11.233], [0.182, 3.591, 10.386], [1.187, 9.284, 5.432], [5.468, 6.035, 9.609], [3.186, 2.714, 12.784], [9.506, 5.06, 7.764], [9.636, 6.026, 10.228], [2.524, 5.505, 12.249], [5.422, 9.258, 8.35], [1.712, 4.614, 7.49], [3.032, 2.526, 6.757], [6.487, 8.022, 6.301], [5.645, 2.652, 6.239], [3.911, 6.529, 9.825], [9.346, 2.083, 6.213], [3.34, 6.514, 8.33], [2.411, 8.58, 6.304], [6.914, 4.845, 7.498], [6.544, 0.03, 12.546], [8.411, 7.38, 8.037], [0.318, 9.426, 9.913], [6.113, 10.205, 15.533], [1.26, 2.4, 10.455], [0.404, 7.352, 8.433], [8.251, 6.157, 5.714], [1.647, 2.975, 7.512], [6.047, 0.08, 6.148], [2.954, 8.424, 12.048], [5.942, 1.275, 8.484], [7.524, 3.476, 11.476], [10.173, 9.781, 5.889], [5.86, 10.437, 9.384], [8.738, 3.546, 5.73], [4.804, 0.221, 10.579], [0.667, 8.96, 8.454], [3.366, 4.331, 13.063], [1.498, 9.212, 12.104], [4.388, 1.622, 12.809], [6.17, 7.874, 20.935], [1.797, 4.365, 25.221], [8.794, 4.359, 25.227], [0.046, 0.224, 24.929], [0.051, 6.949, 26.322], [7.172, 7.748, 22.703], [10.327, 0.796, 22.13], [7.048, 5.474, 24.942], [8.515, 0.287, 21.396], [7.048, 0.225, 24.936], [5.3, 5.805, 26.753], [0.03, 2.945, 24.738], [3.547, 1.696, 26.322], [2.434, 8.517, 17.633], [1.796, 0.556, 26.739], [7.649, 7.03, 16.053], [5.294, 2.993, 26.706], [1.979, 9.528, 23.073], [1.806, 8.249, 26.685], [3.564, 8.198, 24.733], [0.042, 1.697, 26.321], [8.79, 6.641, 22.658], [3.555, 6.951, 26.321], [6.954, 4.389, 20.75], [8.801, 8.246, 26.699], [4.97, 6.822, 22.885], [1.801, 5.809, 26.745], [1.789, 2.995, 26.688], [5.301, 9.61, 25.217], [0.275, 6.158, 22.549], [8.797, 0.551, 26.747], [3.55, 0.225, 24.927], [5.305, 8.247, 26.697], [3.771, 5.27, 22.415], [1.795, 0.382, 21.609], [5.3, 4.36, 25.23], [1.968, 2.115, 22.422], [0.152, 2.899, 22.546], [1.587, 4.561, 23.107], [7.056, 3.192, 22.569], [5.292, 0.55, 26.744], [4.26, 5.231, 20.513], [0.269, 7.413, 20.931], [7.045, 1.697, 26.329], [10.305, 8.144, 18.237], [8.796, 9.61, 25.22], [10.412, 4.604, 21.227], [8.804, 5.803, 26.751], [3.555, 2.946, 24.74], [8.745, 2.506, 21.16], [3.552, 5.473, 24.937], [8.7, 3.403, 16.785], [8.691, 7.294, 13.566], [9.482, 0.568, 19.48], [5.078, 5.195, 17.04], [8.788, 2.994, 26.704], [7.043, 2.944, 24.744], [1.799, 9.614, 25.213], [8.354, 9.392, 22.843], [0.047, 5.471, 24.936], [3.66, 8.401, 22.637], [7.014, 1.186, 22.485], [8.83, 4.132, 19.964], [8.804, 3.961, 23.196], [3.809, 10.056, 21.273], [5.402, 9.576, 23.082], [6.439, 8.807, 19.272], [5.366, 4.197, 23.103], [0.045, 8.196, 24.736], [7.053, 6.95, 26.328], [5.702, 4.99, 19.213], [7.054, 8.195, 24.738], [2.366, 6.845, 22.358], [0.692, 5.912, 16.236], [5.208, 3.171, 15.338], [6.282, 4.14, 14.346], [9.613, 7.63, 19.748], [7.689, 10.34, 16.238], [7.531, 4.107, 18.206], [4.718, 1.209, 17.033], [1.444, 4.731, 15.049], [4.461, 2.803, 16.976], [7.661, 9.495, 17.666], [5.922, 6.585, 16.534], [1.498, 9.627, 19.911], [1.322, 1.79, 19.922], [6.471, 0.115, 20.309], [9.891, 3.038, 18.476], [8.775, 9.539, 15.137], [8.082, 1.461, 16.561], [4.651, 9.72, 16.515], [0.886, 0.408, 17.53], [9.243, 10.088, 11.929], [5.363, 0.445, 21.676], [1.562, 3.057, 15.385], [0.193, 1.453, 18.78], [7.803, 3.885, 15.003], [8.917, 7.74, 15.059], [4.913, 7.848, 16.146], [8.463, 8.842, 20.213], [2.109, 2.24, 13.936], [8.841, 6.169, 19.488], [4.813, 1.948, 21.633], [6.235, 6.9, 18.339], [2.686, 2.928, 16.715], [5.908, 5.717, 14.667], [4.865, 3.234, 18.563], [10.614, 7.423, 15.484], [1.65, 5.972, 17.489], [10.549, 2.588, 15.821], [6.372, 3.736, 12.614], [3.31, 10.047, 15.745], [1.212, 9.281, 18.281], [4.818, 9.434, 18.238]]}, "notes_on_the_results": {"note": "This is one small cell. Its step scatters from cell to cell by 0.6 to 1.2 V, depending on the layer, so only the mean of many is a prediction. A state's shares are as the DFT code divides it among the atoms, and another division would give other shares. In 27 of the 111 cells in the mean, cutting 3 bonds or fewer would part the two films. The other 84 have a mean shift of −0.61 ± 0.08 V."}, "run_times": ["melt and quench of 2 cells with the learned potential PET-MAD, 64 runs (186 atoms): 2,496 to 8,073 s each on 4 vCPUs (AMD EPYC, Intel Xeon).", "r²SCAN relaxation, 127 runs (186 atoms): 136 to 1,476 s each on 16 vCPUs (AMD EPYC, Intel Xeon).", "HSE06 single point, 4 runs (186 atoms): 783 to 1,793 s each on 16 vCPUs (AMD EPYC, Intel Xeon)."]}